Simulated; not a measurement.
{"formula": "Mn5Pd6Zn", "space_group": "Immm", "property": "magnetic ground state among collinear orders", "method": {"name": "r²SCAN", "program": "dft", "known_error": "On metals of V to Ni other than oxides and halides in our tests, it told rightly whether a magnet has a net moment or is an antiferromagnet in 82 of 96, made strong magnets' net moments 14% too large on average, and gave moments to 13 of 22 that have no magnetic order. Its competing phases and elements may have used any of our builds. Put on one zero, their energies agreed within 0.13 meV per atom in nine of ten, but about one magnetic run in fifty ended in another state."}, "notes": ["The moments are spins alone, and a site's is that within a sphere whose radius is about 0.4 of its atom's shortest bond.", "A label such as Mn1 counts that element's sites, in the structure's order.", "Plain r²SCAN's moments in the antiferromagnetic metals that we tested were about right where the measured ones are large, but 1 to 2 μB too high where those are about 2 μB or less. Plain r²SCAN also gives moments, small or large, to many metals that have no magnetic order.", "r²SCAN's large moments on Mn made several metals' volumes over 5% too large in our tests."], "caution": "Some of these results are doubtful; see the notes after them.", "structure": {"cell": {"a": 4.046, "b": 7.132, "c": 12.141}, "sites": [["Mn", "2a", 0, 0, 0], ["Mn", "4i", 0, 0, 0.3291], ["Mn", "4j", 0.5, 0, 0.164], ["Pd", "4h", 0, 0.2433, 0.5], ["Pd", "8l", 0, 0.2535, 0.1661], ["Zn", "2d", 0.5, 0, 0.5]], "relaxed_in": "r²SCAN", "starting_structure": "a calculated one from the Alexandria database"}, "values": {"magnetic_order": "antiferromagnetic", "kind_of_order_is_decided_in_this_method": true, "net_moment_μB_per_formula_unit": 0.0, "site_moments_μB": {"Mn1": [4.1, -4.1], "Mn2": [4.12, -4.12], "Mn3": [4.13, -4.13], "Pd1": [0.09, -0.09], "Pd2": [0.04, -0.04]}, "list_of_orders": [{"order": "the ground state's order (spins opposed in all of the Mn1–Mn3 pairs at 2.84 Å, all of the Mn2–Mn3 pairs at 2.85 Å and none at 3.57 Å)", "energy_meV_per_magnetic_atom": -194}, {"order": "spins opposed in half of the Mn1–Mn3 pairs at 2.84 Å, all of the Mn2–Mn3 pairs at 2.85 Å and none at 3.57 Å", "energy_meV_per_magnetic_atom": -119}, {"order": "spins opposed in all of the Mn1–Mn3 pairs at 2.84 Å, all of the Mn2–Mn3 pairs at 2.85 Å and all at 3.57 Å", "energy_meV_per_magnetic_atom": -111}, {"order": "parallel spins", "energy_meV_per_magnetic_atom": 0}]}, "ground_state": {"method": "r²SCAN", "program": "dft", "energy_above_hull_meV_per_atom": 5}, "notes_on_the_results": {"notes": ["By their coarse meshes of k-points, the list's energies can be several meV off.", "Spins are opposed in all of the Mn1–Mn3 pairs at 2.84 Å and in all of the Mn2–Mn3 pairs at 2.85 Å. The spins form alternating (100) layers, 2.0 Å apart.", "This is the lowest state found from 34 collinear starts. The list's distances and energies, per Mn, are from rougher runs with fewer k-points, on one structure close to the final one. With the two compared states relaxed and with the full k-points, this state lies 156 meV per Mn below parallel spins. The list leaves out further states, from −84 up."]}}